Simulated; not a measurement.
{"formula": "TiO(SO4)", "space_group": "Pnma", "property": "electronic permittivity and Born charges", "method": {"name": "HSE06 perturbation theory, with the ions held, on the structure from r²SCAN", "program": "dft", "known_error": "In our tests of HSE06 on 19 crystals without moments, the electronic permittivity was typically 2% from the measured one, and at worst 35% too low."}, "notes": ["The indices and the reflectance, at normal incidence, hold well below the gap and above the vibrations, and the polarisability is by Clausius and Mossotti's relation. A single permittivity is a mean over directions, and the single index and the reflectance follow from the mean electronic permittivity. The principal indices are listed lowest first, and the birefringence is their spread.", "Tensors have x along a and y in the plane of a and b, and a Born tensor is that of the atom at its site's listed position, with a row for each direction of the field. An element's sites are numbered in the structure's order.", "The remaining notes are on the crystal's structure and ground state.", "A real form can lie above another if it is made at high pressure or temperature. DFT can also misrank two forms, as r²SCAN puts rutile above anatase, and hcp Co above bcc.", "The gap in r²SCAN is typically 20 to 30% too narrow, by our tests."], "caution": "Some of these results are doubtful; see the notes after them.", "structure": {"cell": {"a": 11.115, "b": 5.254, "c": 6.585}, "sites": [["Ti", "4c", 0.0563, 0.25, 0.1564], ["S", "4c", 0.3449, 0.25, 0.9768], ["O", "4a", 0, 0, 0], ["O", "4c", 0.2146, 0.25, 0.0205], ["O", "4c", 0.4081, 0.25, 0.1741], ["O", "8d", 0.1257, 0.5189, 0.3641]], "relaxed_in": "r²SCAN", "starting_structure": "a measured one from the Crystallography Open Database"}, "values": {"electronic_permittivity": 3.33, "refractive_index": 1.83, "principal_refractive_indices": [1.769, 1.777, 1.927], "birefringence": 0.158, "reflectance_below_the_gap": 0.085, "electronic_polarisability_Å3_per_formula_unit": 10.0, "electronic_permittivity_tensor": [[3.13, 0, 0], [0, 3.71, 0], [0, 0, 3.16]], "born_charges_e": [{"site": "Ti", "mean": 6.46, "tensor": [[5.44, 0, 0.11], [0, 8.18, 0], [0.06, 0, 5.75]]}, {"site": "S", "mean": 4.91, "tensor": [[5.37, 0, 0.1], [0, 4.32, 0], [-0.14, 0, 5.03]]}, {"site": "O1", "mean": -3.11, "tensor": [[-1.49, -1.14, -0.89], [-2.05, -5.42, -3.37], [-0.88, -1.87, -2.43]]}, {"site": "O2", "mean": -2.22, "tensor": [[-4.4, 0, 1.13], [0, -0.97, 0], [0.76, 0, -1.29]]}, {"site": "O3", "mean": -2.1, "tensor": [[-2.31, 0, -1.43], [0, -0.95, 0], [-1.7, 0, -3.04]]}, {"site": "O4", "mean": -1.97, "tensor": [[-1.3, -0.68, -0.49], [-0.55, -2.58, -1.16], [-0.48, -1.35, -2.01]]}]}, "ground_state": {"method": "r²SCAN", "program": "dft", "energy_above_hull_meV_per_atom": 6, "magnetic_order": "none"}, "notes_on_the_results": {"notes": ["The structure's stability wasn't tested in HSE06. In r²SCAN a vibration at Γ is imaginary, at 87i cm⁻¹.", "The remaining notes are on the crystal's structure and ground state.", "Its volume ends 6% larger than in the measured structure from which it began, which is beyond the usual error.", "The crystal lies 6 meV per atom above another structure of this formula, one from the Materials Project in space group C2/c."]}, "run_times": {"this_property": ["HSE06 single point (28 atoms, 12 k-points): 20 s on 16 vCPUs (AMD EPYC).", "HSE06 DFPT permittivity and Born charges with their ground state (28 atoms, 12 k-points): 12 min on 16 vCPUs (AMD EPYC).", "Together these used 3.2 vCPU-hours."]}}